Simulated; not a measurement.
{"formula": "RbAgNpSe3", "space_group": "Cmcm", "property": "Bader charges", "method": {"name": "r²SCAN+rVV10, with Bader's analysis of the density", "program": "our DFT code", "known_error": "In our tests on over 100 crystals, our DFT code's and VASP's mean charges of an element differed by 0.01 e in the median, and by about 0.3 e at most, in perchlorates, where our DFT code's match a calculation with all the electrons."}, "notes": ["A Bader charge is not an oxidation state: in a salt it's usually smaller, and in an alloy it also counts how the atoms share the space.", "Our own script averages the atoms' charges, and gives any maximum of the density on a bond between two like atoms of a non-metal or metalloid to those atoms.", "The values leave out spin–orbit coupling.", "The remaining notes are on the crystal's structure and ground state.", "A partly filled 5f shell has several states in r²SCAN, and a calculation can end in one that is up to 0.1 eV per atom above the lowest, with another gap and another ranking of the magnetic orders.", "The ground state's moments on neptunium are the spins alone, without the orbital moments that spin–orbit coupling brings. The real moments on neptunium, and their order, may be quite different, or they may vanish.", "r²SCAN puts the filled 5f levels of neptunium too high and the empty ones too low, so the real gap may be much wider than r²SCAN's.", "r²SCAN+rVV10 can choose the wrong magnetic order, or give one to a crystal that really has none."], "caution": "The crystal's structure or ground state is in some doubt; see the notes after the results.", "values": {"mean_charges_e": {"Rb": 0.81, "Ag": 0.16, "Np": 1.89, "Se": -0.96}, "mean_basin_volumes_Å3": {"Rb": 27.6, "Ag": 20.6, "Np": 20.2, "Se": 33.6}}, "structure": {"cell": {"a": 4.228, "b": 14.816, "c": 10.81}, "sites": [["Rb", "4c", 0, 0.2538, 0.25], ["Ag", "4c", 0, 0.5421, 0.25], ["Np", "4a", 0, 0, 0], ["Se", "4c", 0, 0.9354, 0.25], ["Se", "8f", 0, 0.3731, 0.5411]], "relaxed_in": "r²SCAN+rVV10", "starting_structure": "a calculated one from the Open Quantum Materials Database"}, "ground_state": {"method": "r²SCAN+rVV10", "program": "our DFT code", "energy_above_hull_meV_per_atom": 0, "magnetic_order": "antiferromagnetic", "kind_of_order_is_decided_in_this_method": false}, "notes_on_the_results": {"notes": ["The remaining notes are on the crystal's structure and ground state.", "The magnetic order is undecided, since the lowest states are too close to rank with confidence."]}, "run_times": {"this_property": ["Our DFT code, r²SCAN+rVV10 single point with Bader charges, with its SCF unconverged (24 atoms, 144 k-points, spin-polarised): 13 min on 16 vCPUs (Intel Xeon).", "Our DFT code, r²SCAN+rVV10 single point with Bader charges (24 atoms, 144 k-points, spin-polarised): 29 min on 32 vCPUs (Intel Xeon).", "Together these used 19 vCPU-hours."]}}